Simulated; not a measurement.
{"formula": "RbK2NaH4", "space_group": "Cmcm", "property": "effective masses", "method": {"name": "r²SCAN without spin–orbit coupling or phonons, as the bare bands' conductivity masses, averaged over each edge's carriers at 300 K", "program": "The DFT code and BoltzTraP2 26.3.1", "known_error": "We have no test on bands as narrow as its holes', whose masses depend strongly on the functional, and whose real carriers often hop as small polarons, while in our tests the electrons' masses of 12 semiconductors were 8% off HSE06's."}, "notes": ["A carrier's mass is the harmonic mean over directions.", "The distance to the next band is the least at one k-point, among the states within 0.1 eV of the edge.", "The remaining notes are on the crystal's structure and ground state.", "The gap in r²SCAN is typically 20 to 30% too narrow, by our tests."], "values": {"electron_mass_mₑ": 0.74, "electron_masses_by_direction_mₑ": {"along a": 0.56, "along c": 0.68, "along b": 1.2}, "electron_density_of_states_mass_mₑ": 1.7, "effective_density_of_conduction_states_at_300_K_per_cm3": 5.4e+19, "conduction_bottom_at": "Γ", "distance_to_the_next_conduction_band_eV": 0.45, "hole_mass_mₑ": 5.4, "hole_masses_by_direction_mₑ": {"along b": 3.0, "along c": 8.4, "along a": 10}, "hole_density_of_states_mass_mₑ": 7.1, "effective_density_of_valence_states_at_300_K_per_cm3": 4.8e+20, "valence_top_at": "Γ", "distance_to_the_next_valence_band_eV": 0.0}, "structure": {"cell": {"a": 3.974, "b": 13.38, "c": 13.58}, "sites": [["Rb", "4c", 0, 0.1151, 0.25], ["K", "8f", 0, 0.3686, 0.04], ["Na", "4c", 0, 0.8473, 0.25], ["H", "4a", 0, 0, 0], ["H", "4c", 0, 0.4326, 0.25], ["H", "8f", 0, 0.2594, 0.6265]], "relaxed_in": "r²SCAN", "starting_structure": "a calculated one from the Alexandria database"}, "ground_state": {"method": "r²SCAN", "program": "dft", "energy_above_hull_meV_per_atom": 33, "magnetic_order": "none"}, "run_times": {"this_property": ["r²SCAN single point with band energies, 6 runs (16 atoms, 24 k-points): from 11 s (bands at 48 k-points) to 22 s (bands at 320 k-points) on 16 vCPUs (Intel Xeon), summing to 99 s.", "r²SCAN single point with band energies (16 atoms, 24 k-points, bands at 1 k-point): 13 s on 4 vCPUs (Intel Xeon).", "BoltzTraP2, band interpolation and Boltzmann transport (16 atoms, 7 bands, 746 irreducible k-points): 38 s on 4 vCPUs (AMD EPYC).", "Together these used 30 vCPU-minutes."]}}